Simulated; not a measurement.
{"formula": "Tl4SnTe3", "space_group": "I4/mcm", "property": "relaxed structure and formation energy", "method": {"name": "r²SCAN+rVV10", "program": "our DFT code", "known_error": "On compounds with a large volume per atom in our tests, it missed measured formation enthalpies by 0.06 eV per atom and volumes by 1.7% on average. Its competing phases and elements may have used any of our builds. Put on one zero, their energies agreed within 0.13 meV per atom in nine of ten, but about one magnetic run in fifty ended in another state."}, "notes": ["A learned potential took the relaxation's first steps, and DFT finished it. No distortion of lower symmetry was looked for, except any that an order of spins or orbitals brings, so the crystal may be unstable against one.", "The values with spin–orbit coupling rest on a further run, with no atom moved. All the others leave it out. In our tests on six compounds, our DFT code and VASP differed by 0.01 eV per atom on average in the coupling's effect on the formation energy.", "The hull is built from a list of measured and predicted phases of these elements, in the same method. Most of those were relaxed by a learned potential and then loosely by DFT, which in a few left the potential's cell as it was.", "Without spin–orbit coupling, which lowers free atoms of Tl, Pb, Bi and Po, the cohesive energy is too high.", "A label such as Te1 counts that element's sites, in the structure's order.", "The formation energy is relative to hcp Tl, grey Sn and trigonal Te.", "Its two gaps alone don't show whether spin–orbit coupling has inverted the bands.", "With spin–orbit coupling a gap in r²SCAN+rVV10 is usually too narrow, unless the bands are inverted, so it needn't be nearer the real one than the gap without."], "caution": "Some of these results are doubtful; see the notes after them.", "values": {"formation_energy_eV_per_atom": -0.332, "energy_above_hull_meV_per_atom": 5, "cohesive_energy_eV_per_atom": 2.88, "band_gap_eV": 0.21, "gap_is_direct": true, "least_direct_gap_eV": 0.21, "density_g_per_cm3": 8.63, "volume_Å3_per_atom": 31.73, "magnetic_order": "none", "formation_energy_with_spin_orbit_eV_per_atom": -0.281, "band_gap_with_spin_orbit_eV": 0.06, "least_direct_gap_with_spin_orbit_eV": 0.06, "dimensions_of_bonding": 3, "is_polar": false, "nearest_neighbours_Å": {"Tl–Te": 3.15, "Sn–Te": 3.26}, "neighbours": {"Tl": "5 Te (1 at 3.15, 2 at 3.46 and 2 at 3.58 Å) and 4 Tl (2 at 3.47, 1 at 3.49 and 1 at 3.63 Å)", "Sn": "6 Te (2 at 3.26 and 4 at 3.29 Å) [SnTe₆ octahedron]", "Te1": "2 Sn at 3.26 Å and 8 Tl at 3.58 Å", "Te2": "6 Tl (2 at 3.15 and 4 at 3.46 Å) and 2 Sn at 3.29 Å"}, "shortest_distances_of_other_pairs_Å": {"Tl–Sn": 3.98}, "lowest_mixture_of_other_formulas": [{"formula": "Tl9SnTe6", "space_group": "I4/m", "share_of_atoms": 0.889, "formation_energy_eV_per_atom": -0.347, "structure_is_from": "the Materials Project"}, {"formula": "SnTe", "space_group": "Fm-3m", "share_of_atoms": 0.083, "formation_energy_eV_per_atom": -0.283, "structure_is_from": "the Materials Project"}, {"formula": "Sn", "share_of_atoms": 0.028}], "energy_above_that_mixture_meV_per_atom": 0}, "measured": ["Measured at an unlisted temperature: a = 8.836 Å and c = 13.052 Å (Izvestiya Akademii Nauk SSSR, Neorganicheskie Materialy 24, 1479, 1988; COD 1523050). The relaxed volume is 0.4% smaller. Only the cell is compared, since that entry's coordinates are uncertain.", "Measured: density 8.53 g/cm³ (tetragonal, directly measured).", "Measured: volume 31.84 Å³/atom (diffraction)."], "structure": {"cell": {"a": 8.823, "c": 13.042}, "sites": [["Tl", "16l", 0.1456, 0.6456, 0.1608], ["Sn", "4c", 0, 0, 0], ["Te", "4a", 0, 0, 0.25], ["Te", "8h", 0.3341, 0.8341, 0]], "relaxed_in": "r²SCAN+rVV10", "before_relaxation": {"source": "a calculated one from the Materials Project", "space_group": "I4/mcm", "cell": {"a": 8.941, "c": 13.364}, "sites": [["Tl", "16l", 0.1456, 0.6456, 0.1584], ["Sn", "4c", 0, 0, 0], ["Te", "4a", 0, 0, 0.25], ["Te", "8h", 0.334, 0.834, 0]]}}, "notes_on_the_results": {"notes": ["With a gap as narrow as this crystal's, r²SCAN+rVV10 can put the wrong valley lowest, as it does in Ge.", "Through its 5 Te, Tl shares faces with 1 Tl and 2 Sn, edges with 7 Tl, and corners with 12 Tl (Tl–Te–Tl 58 to 148°) and 4 Sn. Through its 6 Te, Sn shares faces with 8 Tl, and corners with 16 Tl and 6 Sn (Sn–Te–Sn 143 to 180°).", "The crystal lies 5 meV per atom above another structure of this formula, one from our own calculations in space group Cc. That structure has a formation energy of −0.338 eV per atom and 32.5 Å³ per atom, and is listed with 16 atoms in its primitive cell. On its own mesh of k-points, that structure's gap is 0.6 eV in r²SCAN+rVV10 (a full calculation, which looks between those k-points, may find it up to 1 eV narrower, or closed).", "The relaxed crystal is itself among the listed phases, one from the Materials Project, and the Materials Project or the COD lists a sample in its space group.", "No moments survive from a start with parallel spins.", "The band gap is direct, at Γ.", "In r²SCAN+rVV10, a gap as narrow as this crystal's is often half the real one, or less."]}, "run_times": {"relaxation_and_ground_state": ["The learned potential PET-MAD, first guess at the structure, which DFT may not use (16 atoms): 10 s on 4 vCPUs (AMD EPYC).", "Our DFT code, r²SCAN+rVV10 single point, 4 runs (16 atoms): from 8 s (3×3×3 k-mesh, light settings) to 17 s (16 k-points, spin-polarised) on 4 vCPUs (AMD EPYC), summing to 49 s.", "Our DFT code, r²SCAN+rVV10 relaxation, 2 runs (16 atoms, 75 k-points): 9 s (2 steps) and 17 s (6 steps) on 16 vCPUs (AMD EPYC).", "Our DFT code, r²SCAN+rVV10 single point with band energies, 3 runs (16 atoms, 75 k-points): from 8 s (bands at 10 k-points) to 11 s (bands at 34 k-points) on 16 vCPUs (AMD EPYC), summing to 28 s.", "Our DFT code, r²SCAN+rVV10+SOC single point with band energies, 2 runs (16 atoms, 3×3×3 k-mesh): 16 s (bands at 9 k-points) and 17 s (with a search for the band edges over many further k-points) on 16 vCPUs (AMD EPYC).", "Together these used 27 vCPU-minutes."]}}